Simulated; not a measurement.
{"formula": "Na6ZnTe4", "space_group": "P6_3mc", "property": "orbital make-up of the electronic states", "method": {"name": "r²SCAN+rVV10, with Löwdin's projections of the states", "program": "our DFT code", "known_error": "In our tests on 61 crystals, our DFT code and VASP agreed within 0.05 eV on a centre and 1 point on a share nine times in ten, but another choice of orbitals often changes a share by 10 to 60% of itself, and typically moves a centre by 0.1 eV, or by 0.3 for an early metal's d and 0.7 for a metal's p."}, "notes": ["Our DFT code projects the states on free atoms' orbitals, made orthogonal by Löwdin's method, and our own script averages over energy, so counts and shares are approximate.", "A shell's centre is the mean energy of the middle 80% of its filled states, over all its element's atoms, and its marks are the means around their 10% and 90% points. Its count includes its share of the bonds, so a formally empty shell has one too.", "In our tests against measurement (in arXiv:1505.05245 and arXiv:2007.11150), r²SCAN put the d states of Zn and Cd 1.6 to 3.2 eV too high.", "Energies are from the valence-band top, and states are counted down to −17 eV. A shell may have gaps between its marks, so its centre is a mean and needn't be a level. Weight in a distant band can pull a mark far out, and the centre too.", "The shares of the highest filled and the lowest empty state are means over any states that are degenerate with them. Those within 0.3 eV can differ, since a flatter band nearby can outweigh that state.", "These states are calculated without spin–orbit coupling, which would split Te 5p.", "The remaining notes are on the crystal's structure and ground state.", "The gap in r²SCAN+rVV10 is typically 20 to 30% too narrow, by our tests.", "With spin–orbit coupling a gap in r²SCAN+rVV10 is usually too narrow, so it needn't be nearer the real one than the gap without."], "caution": "Some of these results are doubtful; see the notes after them.", "values": {"filled_shells": {"Zn 3d": {"electrons_per_atom": 10.0, "centre_eV": -6.53, "lower_mark_eV": -6.6, "upper_mark_eV": -6.5}, "Te 5s": {"electrons_per_atom": 1.8, "centre_eV": -10.02, "lower_mark_eV": -10.4, "upper_mark_eV": -8.9}, "Te 5p": {"electrons_per_atom": 5.3, "centre_eV": -1.37, "lower_mark_eV": -2.9, "upper_mark_eV": -0.5}}, "shares_within_0.3_eV_of_the_valence_band_top_percent": {"Te 5p": 97, "Zn 3d": 1, "the rest": 2}, "shares_within_0.3_eV_of_the_conduction_band_bottom_percent": {"Te 5p": 12, "Te 5s": 11, "the rest": 77}, "shares_of_the_highest_filled_state_percent": {"Te 5p": 98, "Zn 3d": 1, "the rest": 1}, "shares_of_the_lowest_empty_state_percent": {"Te 5s": 17, "Te 5p": 7, "the rest": 76}}, "structure": {"cell": {"a": 9.951, "c": 7.547}, "sites": [["Na", "6c", 0.1504, 0.8496, 0], ["Na", "6c", 0.4762, 0.5238, 0.3194], ["Zn", "2b", "1/3", "2/3", 0.7021], ["Te", "2b", "1/3", "2/3", 0.057], ["Te", "6c", 0.1866, 0.8134, 0.5919]], "relaxed_in": "r²SCAN+rVV10", "starting_structure": "a guess, made by putting other elements into another crystal's structure, and relaxing or resizing it with learned potentials"}, "ground_state": {"method": "r²SCAN+rVV10", "program": "our DFT code", "energy_above_hull_meV_per_atom": 0, "magnetic_order": "none"}, "notes_on_the_results": {"notes": ["The rest of the states lies in shells that aren't named, such as most elements' outer s, or in no orbital, as between the atoms. At the conduction-band bottom it is so large that the named shells are a poor description. Most metals' empty p shells aren't projected on, so their neighbours' counts and shares take in part of that weight."]}, "run_times": {"this_property": ["Our DFT code, r²SCAN+rVV10 single point with density of states (22 atoms, 36 k-points, 392-point k-mesh for the density of states): 1.8 min on 16 vCPUs (Intel Xeon)."]}}